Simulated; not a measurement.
{"formula": "CuInCr4S8", "space_group": "R3m", "property": "magnetic moments under pressure", "method": {"name": "r²SCAN, from cells of slightly less and more volume with the shape and atoms relaxed, at 0 K", "program": "dft", "known_error": "In our tests of r²SCAN on three strongly magnetic metals, the net moment's fall with pressure was within 12% of the measured one in two of them, but three times too small in YFe₂, and in 29 crystals whose d ln m/d ln V was 1 or more, another meta-GGA found no magnetic order in half, and typically differed by a factor of two in the rest."}, "notes": ["The remaining notes are on the crystal's structure and ground state.", "Without a U, r²SCAN can turn an insulating sulfide or selenide with moments into a metal, as r²SCAN did GaV₄S₈ in our tests, though most such metals had no gap in HSE06 either.", "r²SCAN can give a metal moments that are too large, or that the real one lacks, and can choose the wrong order."], "caution": "Some of these results are doubtful; see the notes after them.", "values": {"log_moment_slope_with_log_volume": 0.49, "hydrostatic_bulk_modulus_GPa": 88.1}, "structure": {"cell": {"a": 7.081, "c": 17.882}, "sites": [["Cu", "3a", 0, 0, 0], ["In", "3a", 0, 0, 0.3686], ["Cr", "3a", 0, 0, 0.7447], ["Cr", "9b", 0.1631, 0.8369, 0.2063], ["S", "3a", 0, 0, 0.1309], ["S", "3a", 0, 0, 0.6121], ["S", "9b", 0.1612, 0.8388, 0.4645], ["S", "9b", 0.1705, 0.8295, 0.9471]], "relaxed_in": "r²SCAN", "starting_structure": "a calculated one from the Materials Project"}, "ground_state": {"method": "r²SCAN", "program": "dft", "energy_above_hull_meV_per_atom": 111, "magnetic_order": "ferromagnetic"}, "notes_on_the_results": {"notes": ["With 2% less and more volume (steps of 0.02 in ln V), and the shape and atoms relaxed, in the same magnetic order, the pressure changes by +1.84 and −1.68 GPa, which is a bulk modulus of 88.1 GPa. Each 1% of volume changes a by 0.35% and c by 0.30%.", "The integral of the spin density's size, which is 1.03 μB per atom, changes by −0.97% when squeezed and by +0.99% when stretched, so d ln m/d ln V is 0.49. The net moment doesn't change.", "Its elastic constants didn't settle whether the structure is mechanically stable, and these results are for it with its symmetry kept.", "The remaining notes are on the crystal's structure and ground state.", "The crystal lies 111 meV per atom above another structure of this formula, one built by analogy with a form of AgInCr₄S₈, in space group F-43m.", "The Cr ions lie on a symmetry axis and, by a rough count from the net moment, may have their d level partly filled, and no run started from a Jahn–Teller distortion that alternates from ion to ion. So r²SCAN could have missed a gap that needs such a distortion, or an order of the orbitals or charges."]}, "run_times": {"this_property": ["r²SCAN relaxation in a fixed cell, 5 runs (14 atoms, 7×7×7 k-mesh, spin-polarised): from 33 s (3 steps) to 52 s (4 steps) on 16 vCPUs (AMD EPYC), summing to 3.4 min."]}}